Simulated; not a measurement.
{"formula": "Mg3In12Bi", "space_group": "P4/mmm", "property": "plasma frequency and Fermi velocity", "method": {"name": "r²SCAN", "program": "The DFT code and BoltzTraP2 26.3.1", "known_error": "In our tests on 28 metals, its plasma frequencies missed the measured ones by 13% in the median and were mostly too high, most of all in the magnets Fe and FeSn, at 1.7 and 2.6 times the measured."}, "notes": ["BoltzTraP2 interpolated the bands from 6090 irreducible k-points. The sums over the Fermi surface are at 300 K, without spin–orbit coupling. The plasma frequency is Drude's, unscreened. All electrons are taken to have one mean free path λ, which isn't calculated. Correlations that make electrons heavier are left out."], "structure": {"cell": {"a": 4.55, "c": 19.518}, "sites": [["Mg", "1a", 0, 0, 0], ["Mg", "2g", 0, 0, 0.2396], ["In", "1c", 0.5, 0.5, 0], ["In", "1d", 0.5, 0.5, 0.5], ["In", "2h", 0.5, 0.5, 0.2395], ["In", "4i", 0, 0.5, 0.1198], ["In", "4i", 0, 0.5, 0.3613], ["Bi", "1b", 0, 0, 0.5]], "relaxed_in": "r²SCAN", "starting_structure": "a calculated one from the Alexandria database"}, "values": {"plasma_frequency_eV": 6.88, "rms_fermi_velocity_1e5_m_per_s": 10.6, "resistivity_times_mean_free_path_1e-16_ohm_m2": 11.7, "lowest_plasma_frequency_eV": 6.06, "highest_plasma_frequency_eV": 7.25, "resistivity_times_mean_free_path_along_best_axis_1e-16_ohm_m2": 10.7, "resistivity_times_mean_free_path_along_worst_axis_1e-16_ohm_m2": 14.1}, "ground_state": {"method": "r²SCAN", "program": "dft", "energy_above_hull_meV_per_atom": 59, "magnetic_order": "none"}, "notes_on_the_results": {"notes": ["The plasma frequency is 7.25 eV in the ab plane and 6.06 along c, with a root mean square of 6.88. On their own k-mesh, these sums have 0.41 states per eV and atom at the Fermi level.", "The resistivity times λ is 10.7 × 10⁻¹⁶ Ω m² in the ab plane and 14.1 along c, with a harmonic mean of 11.7."]}, "run_times": {"this_property": ["r²SCAN single point with band energies, 18 runs (16 atoms, 128 k-points): from 14 s (bands at 30 k-points) to 3.2 min (bands at 1,218 k-points) on 16 vCPUs, summing to 26 min.", "BoltzTraP2, band interpolation and Boltzmann transport, 6 runs (16 atoms): from 10 s (13 bands, 30 irreducible k-points) to 68 s (14 bands, 2,310 irreducible k-points) on 4 vCPUs (AMD EPYC), summing to 2.3 min.", "BoltzTraP2, band interpolation and Boltzmann transport (16 atoms, 14 bands, 6,090 irreducible k-points): 2.9 min on 32 vCPUs (AMD EPYC).", "Together these used 8.5 vCPU-hours."]}}